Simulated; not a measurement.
{"formula": "Sr2FeNbO6", "space_group": "P4/mmm", "property": "magnetic ground state among collinear orders", "method": {"name": "r²SCAN+U (U = 2.5 eV on Fe)", "program": "dft", "known_error": "On oxides and halides with a U in our tests, it told rightly whether a magnet has a net moment or is an antiferromagnet in 158 of 184, missed measured ordered moments by 0.3 μB on average, and gave an order to 10 of 11 that really have none. Its competing phases and elements may have used any of our builds. Put on one zero, their energies agreed within 0.13 meV per atom in nine of ten, but about one magnetic run in fifty ended in another state."}, "notes": ["The moments are spins alone, and a site's is that within a sphere whose radius is about 0.4 of its atom's shortest bond.", "A label such as O3 counts that element's sites, in the structure's order.", "The crystal lies 25 meV per atom above another structure of this formula, one from OQMD in space group I4/m.", "In our tests on oxides, the gap in r²SCAN with a U missed measured ones by 0.5 eV on average, and was about as often too wide as too narrow."], "caution": "Some of these results are doubtful; see the notes after them.", "values": {"magnetic_order": "antiferromagnetic", "kind_of_order_is_decided_in_this_method": true, "net_moment_μB_per_formula_unit": 0.0, "site_moments_μB": {"Fe": [3.97, -3.97], "O3": [0.07, -0.07]}, "list_of_orders": [{"order": "the ground state's order (spins opposed in all of the Fe–Fe pairs at 4.00 Å and half at 5.63 Å)", "energy_meV_per_magnetic_atom": -128}, {"order": "spins opposed in all of the Fe–Fe pairs at 4.00 Å and all at 5.63 Å", "energy_meV_per_magnetic_atom": -116}, {"order": "spins opposed in all of the Fe–Fe pairs at 4.00 Å and none at 5.63 Å", "energy_meV_per_magnetic_atom": -112}, {"order": "spins opposed in none of the Fe–Fe pairs at 4.00 Å and half at 5.63 Å", "energy_meV_per_magnetic_atom": -17.3}, {"order": "parallel spins", "energy_meV_per_magnetic_atom": 0}]}, "structure": {"cell": {"a": 5.63, "c": 3.992}, "sites": [["Sr", "2e", 0, 0.5, 0.5], ["Fe", "1a", 0, 0, 0], ["Nb", "1c", 0.5, 0.5, 0], ["O", "1b", 0, 0, 0.5], ["O", "1d", 0.5, 0.5, 0.5], ["O", "4j", 0.2547, 0.2547, 0]], "relaxed_in": "r²SCAN+U (U = 2.5 eV on Fe)", "starting_structure": "a calculated one from the Alexandria database"}, "ground_state": {"method": "r²SCAN+U", "program": "dft", "energy_above_hull_meV_per_atom": 25}, "notes_on_the_results": {"notes": ["By their coarse meshes of k-points, the list's energies can be several meV off.", "Spins are opposed in all of the Fe–Fe pairs at 3.99 Å and in half at 5.63 Å. The spins form alternating (101) layers, 3.3 Å apart. The pairs that O bridges at over 140° are Fe–O–Fe at 3.99 Å (180°), all opposed.", "This is the lowest state found from seven collinear starts. The list's distances and energies, per Fe, are from rougher runs with fewer k-points, on the structure relaxed from parallel spins. With the two compared states relaxed and with the full k-points, this state lies 128 meV per Fe below parallel spins. The list leaves out further states, from −3.8 up."]}}